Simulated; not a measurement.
{"formula": "In2TeSe2", "space_group": "I4_1md", "property": "point defect", "of": {"defect": "N on Te's site"}, "method": {"name": "r²SCAN+rVV10 supercell at one k-point, searched from several starting structures in PBEsol, corrected for its size, and set against HSE06's band edges", "program": "VASP 6.6.1, with our DFT code for the band edges and the permittivity, and pydefect 0.10.1 for the correction", "known_error": "Twenty-four acceptors' levels were 0.26 eV from measured ones on average, and mostly too deep; formation energies were 0.5 eV off for Schottky and Frenkel pairs, nearly all in halides, and a like calculation of neutral oxygen vacancies was 0.8 eV off."}, "notes": ["Charges from +1 to −1 were calculated, in a supercell of 50 atoms whose images lie 11.4 Å apart. There, at one mean-value k-point, away from Γ, VASP relaxed eight defect structures with PBEsol, and then, with r²SCAN+rVV10, the best at each charge that the defect held. A relaxation stops, often at its first step in the second functional, once it is predicted to gain under 4 meV more in the first or 8 meV in the second, and that gain is counted. One that runs out of steps may have up to 50 meV left. The size correction (after Kumagai and Oba) uses a static permittivity of 7.5 to 9.4 by axis.", "N₂ is taken as no richer than at 1000 K and 1 bar, and all else is at 0 K.", "Only the nearest neighbours are listed, so longer bonds may be left out.", "The remaining notes are on the crystal's structure and ground state.", "The gap in r²SCAN+rVV10 is typically 20 to 30% too narrow, by our tests.", "With spin–orbit coupling a gap in r²SCAN+rVV10 is usually too narrow, so it needn't be nearer the real one than the gap without."], "caution": "Some of these results are doubtful; see the notes after them.", "structure": {"cell": {"a": 7.698, "c": 11.441}, "sites": [["In", "8b", 0, 0.2301, 0], ["Te", "4a", 0, 0, 0.5944], ["Se", "8b", 0, 0.2458, 0.2265]], "relaxed_in": "r²SCAN+rVV10", "starting_structure": "a calculated one, made by putting other elements into a structure from the Materials Project or the Crystallography Open Database and relaxing it with the learned potential PET-OMat"}, "values": {"host_band_gap_eV": 2.2, "stable_charges": [0, -1], "transition_levels": [{"charges": "0/-1", "above_valence_band_eV": 1.3, "below_conduction_band_eV": 0.91}], "formation_energy_with_fermi_level_at_valence_band_top_eV": {"0": 4.09, "-1": 5.38}, "formation_energy_with_fermi_level_in_mid_gap_eV": 4.09, "growth_for_these_energies": {"favours_the_defect": "most", "chemical_potentials_from_elements_at_0_K_eV": {"N": -1.03, "Te": -0.28}, "in_equilibrium_with": ["the phases into which the crystal would decompose, in its place", "N₂ gas at 1000 K and 1 bar", "solid In₂Te₃ from our own calculations", "solid In₇Te₁₀ from the Materials Project"]}, "unpaired_electrons": {"0": 1, "-1": 0}, "capture_of_a_carrier": {"charge_before": -1, "captures": "hole", "zero_phonon_line_eV": 1.3, "relaxation_energy_eV": 0.36, "mean_phonon_energy_meV": 29, "huang_rhys_factor": 12.4, "classical_barrier_to_nonradiative_capture_eV": 0.61, "emission_peak_if_radiative_eV": 0.94, "emission_width_at_300_K_eV": 0.34}}, "ground_state": {"method": "r²SCAN+rVV10", "program": "our DFT code", "energy_above_hull_meV_per_atom": 9, "magnetic_order": "none"}, "notes_on_the_results": {"notes": ["Aligned by the mean electrostatic potential, HSE06's valence-band top lies 0.25 eV below r²SCAN+rVV10's, and its conduction-band bottom 0.20 eV above r²SCAN+rVV10's, whose gap is 1.76 eV with the supercell's settings. These values leave out spin–orbit coupling, which narrows the ground state's gap by 0.16 eV. Unless it is said below, a deep level stays put while those edges move, so its depth changes by that edge's shift.", "At a charge of −1, it has 2 In at 2.04 Å, where Te had 2 In at 2.74 Å, and lies 0.6 Å off the site. At a charge of 0, with one unpaired electron and 87% of the atoms' spin on one N, it has 2 In at 2.13 Å, where Te had 2 In at 2.74 Å, and lies 0.8 Å off the site.", "These energies put the crystal 9 meV per atom above its competing phases of other formulas, which is within the functional's error, so it is taken as level with them, which narrows the chemical potentials' range or fixes them.", "At a charge of −1 the defect can capture a hole from the valence-band top, which frees 1.30 eV. The atoms then move, by 3.1 amu^½ Å in mass-weighted distance, and give 0.36 eV to phonons, so the emission peaks at 0.94 eV. Of that relaxation, 0.09 eV is the correction for the cell's size, mostly for the ions' polarisation beyond it. The motion and its forces are only those within the cell. By the forces that set off that motion, the phonons' mean energy is 29 meV, and so the Huang–Rhys factor is 12. That makes the band 0.24 eV wide at half its height in the cold, and 0.34 eV at 300 K. The two states' parabolas cross 0.61 eV up, which is the classical barrier to capture without light. Any error in HSE06's gap passes into these energies. Stiff modes rule the phonons' mean energy, so the Huang–Rhys factor is a lower bound. In our tests in GaN, this method's emission peaks were 0.15 to 0.9 eV too low.", "With the Fermi level at the valence-band top, the formation energy is 5.19 eV at a charge of +1. By these runs that charge is never stable, and in a larger cell the defect may not keep it."]}, "run_times": {"this_property": ["Our DFT code, r²SCAN single point, 2 runs (10 atoms): 5 s (3×3×3 k-mesh) and 22 s (5×5×5 k-mesh) on 4 vCPUs.", "Our DFT code, r²SCAN single point with band energies (10 atoms, 3×3×3 k-mesh, bands at 42 k-points): 10 s on 16 vCPUs (Intel Xeon).", "Our DFT code, r²SCAN single point with band energies, 2 runs (10 atoms): 6 s (3×3×3 k-mesh, bands at 3 k-points) and 13 s (75 k-points, bands at 4 k-points) on 4 vCPUs.", "Our DFT code, HSE06 single point with band energies (10 atoms, 3×3×3 k-mesh, bands at 1 k-point): 40 s on 16 vCPUs (Intel Xeon).", "Our DFT code, r²SCAN DFPT Γ-point phonons, permittivity and Born charges with their ground state (10 atoms, 75 k-points, further k-points of its own for the field's response): 46 s on 16 vCPUs (AMD EPYC).", "pydefect, finite-size charge corrections, 9 runs: 2 to 3 s each on 4 vCPUs, summing to 21 s.", "Its runs, timed or not, include those on the perfect crystal, and any on an element, but not those behind its hull of competing phases."]}}